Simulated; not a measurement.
{"formula": "PdPt14As", "space_group": "Amm2", "property": "Bader charges", "method": {"name": "r²SCAN, with Bader's analysis of the density", "program": "our DFT code", "known_error": "In our tests on over 100 crystals, our DFT code's and VASP's mean charges of an element differed by 0.01 e in the median, and by about 0.3 e at most, in perchlorates, where our DFT code's match a calculation with all the electrons."}, "notes": ["Sites are numbered by element in the order of the structure's list, and are given only where an element's atoms differ by 0.05 e or more.", "A Bader charge is not an oxidation state: in a salt it's usually smaller, and in an alloy it also counts how the atoms share the space.", "Our own script averages the atoms' charges, and gives any maximum of the density on a bond between two like atoms of a non-metal or metalloid to those atoms.", "Electrons between the atoms, as in an electride, count as an atom's unless the density has a maximum there.", "The values leave out spin–orbit coupling."], "structure": {"cell": {"a": 9.557, "b": 5.436, "c": 9.552}, "sites": [["Pd", "2a", 0, 0, 0], ["Pt", "2b", 0.5, 0, 0.0103], ["Pt", "2b", 0.5, 0, 0.5104], ["Pt", "4c", 0.2504, 0, 0.2559], ["Pt", "4c", 0.2508, 0, 0.7618], ["Pt", "4d", 0, 0.2483, 0.2521], ["Pt", "4e", 0.5, 0.2499, 0.2604], ["Pt", "8f", 0.247, 0.2465, 0.5085], ["As", "2a", 0, 0, 0.5239]], "relaxed_in": "r²SCAN", "starting_structure": "a calculated one from the Alexandria database"}, "values": {"mean_charges_e": {"Pd": 0.13, "Pt": -0.04, "As": 0.47}, "charges_of_unlike_sites_e": {"Pt1": -0.01, "Pt2": 0.01, "Pt3": -0.02, "Pt4": -0.02, "Pt5": -0.13, "Pt6": -0.01, "Pt7": -0.06}, "mean_basin_volumes_Å3": {"Pd": 13.9, "Pt": 15.8, "As": 13.6}}, "ground_state": {"method": "r²SCAN", "program": "our DFT code", "energy_above_hull_meV_per_atom": 49, "magnetic_order": "none"}, "run_times": {"this_property": ["Our DFT code, r²SCAN single point with Bader charges (16 atoms, 864 k-points): 1.7 min on 16 vCPUs (Intel Xeon)."]}}